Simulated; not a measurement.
{"formula": "RbMgF3", "space_group": "P6_3/mmc", "property": "point defect", "of": {"defect": "Sc on Mg's site", "site": ["Mg", "2a", 0, 0, 0]}, "method": {"name": "HSE06 supercell at one k-point, with the atoms held where r²SCAN left them after a search in PBEsol, and corrected for its size", "program": "VASP 6.6.1, with our DFT code for the band gap and the permittivities, and pydefect 0.10.1 for the correction"}, "notes": ["Charges from +1 to −1 were calculated, in a supercell of 90 atoms whose images lie 10.1 Å apart. There, at one mean-value k-point, away from Γ, VASP relaxed twelve defect structures with PBEsol, and then, with r²SCAN, the best at each charge that the defect held. A relaxation stops, often at its first step in the second functional, once it is predicted to gain under 4 meV more in the first or 8 meV in the second, and that gain is counted. One that runs out of steps may have up to 50 meV left. The size correction (after Kumagai and Oba) uses a static permittivity of 5.6 to 6.0 by axis. Of two sites it is on the one that is lowest at a charge of +1, by 0.04 eV in PBEsol. Its other charges were started only there, and on another site its levels may differ.", "Where Sc has a partly filled d or f shell, its levels are less sure, since its structures and spins come from semilocal functionals, and a hybrid too can misplace such a shell.", "Only the nearest neighbours are listed, so longer bonds may be left out.", "The remaining notes are on the crystal's structure and ground state.", "The gap of a halide in r²SCAN is typically 25 to 35% too narrow, by our tests."], "caution": "Some of these results are doubtful; see the notes after them.", "structure": {"cell": {"a": 5.827, "c": 14.191}, "sites": [["Rb", "2b", 0, 0, 0.25], ["Rb", "4f", "1/3", "2/3", 0.0977], ["Mg", "2a", 0, 0, 0], ["Mg", "4f", "1/3", "2/3", 0.6528], ["F", "6h", 0.5202, 0.0404, 0.25], ["F", "12k", 0.1659, 0.3318, 0.5797]], "relaxed_in": "r²SCAN", "starting_structure": "a calculated one from the Materials Project"}, "values": {"host_band_gap_eV": 9.3, "stable_charges": [1, 0], "transition_levels": [{"charges": "+1/0", "above_valence_band_eV": 7.45, "below_conduction_band_eV": 1.85}]}, "ground_state": {"method": "r²SCAN", "program": "our DFT code", "energy_above_hull_meV_per_atom": 0, "magnetic_order": "none"}, "notes_on_the_results": {"notes": ["VASP then ran HSE06 on three of the defect's structures and on the perfect cell, with the atoms held. Those are the states that were stable in r²SCAN or might become so, with any other spin that lay lowest in PBEsol but that neither of the two could hold, and the hybrid hasn't tested any other charge. The valence-band top is the perfect cell's highest level, moved by r²SCAN's step from its k-point to the true top, and the gap of 9.3 eV is HSE06's by our DFT code.", "As the Fermi level rises through the gap, the defect's charge goes from +1 to 0. (+1/0) lies 7.45 eV above the valence-band top and 1.85 eV below the conduction-band bottom. No negative state was found to be stable in the gap.", "Counting from the valence-band top, the study from r²SCAN's energies, in the same gap, has (+1/0) at 7.47 eV.", "At a charge of +1, it has 6 F at 2.03 Å, where Mg had 6 F at 2.02 Å. At a charge of 0, with one unpaired electron and 93% of the atoms' spin on one Sc, it has 6 F at 2.15 Å, where Mg had 6 F at 2.02 Å.", "In HSE06 some of the charge is in a band at a charge of −1, so that state is left out.", "HSE06 often makes so wide a gap too narrow, by a few tenths of an eV or, in the widest, by over 2 eV, so levels may lie further from one edge or both than is given, and one just inside the true gap may be missed.", "Another form of this crystal is 4 meV per atom lower, so this one may be unstable to a distortion that this supercell can't hold."], "on_the_method": {"known_error": "Twenty donors' levels were 0.13 eV from measured ones on average, but the eight deeper than 0.1 eV were 0.3 off and the worst 1.2."}}, "run_times": {"this_property": ["Our DFT code, r²SCAN single point (30 atoms, 32 k-points): 17 s on 4 vCPUs (AMD EPYC).", "Our DFT code, HSE06 single point (30 atoms, 32 k-points): 97 s on 16 vCPUs (AMD EPYC).", "Our DFT code, r²SCAN single point with band energies (30 atoms, 50 k-points, bands at 4 k-points): 20 s on 4 vCPUs (AMD EPYC).", "Our DFT code, r²SCAN DFPT Γ-point phonons, permittivity and Born charges with their ground state (30 atoms, 32 k-points, further k-points of its own for the field's response): 47 s on 16 vCPUs (AMD EPYC).", "pydefect, finite-size charge corrections, 14 runs: 2 to 3 s each on 4 vCPUs, summing to 34 s.", "Its runs, timed or not, include those on the perfect crystal, and the semilocal search for the defect's structures."]}}